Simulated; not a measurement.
{"formula": "Sr2LaZn2As4", "space_group": "C2/m", "property": "plasma frequency and Fermi velocity", "method": {"name": "r²SCAN+rVV10", "program": "The DFT code and BoltzTraP2 26.3.1", "known_error": "In our tests on 28 metals, its plasma frequencies missed the measured ones by 13% in the median and were mostly too high, most of all in the magnets Fe and FeSn, at 1.7 and 2.6 times the measured."}, "notes": ["BoltzTraP2 interpolated the bands from 796 irreducible k-points. The sums over the Fermi surface are at 300 K, without spin–orbit coupling. The plasma frequency is Drude's, unscreened. All electrons are taken to have one mean free path λ, which isn't calculated. Correlations that make electrons heavier are left out."], "structure": {"cell": {"a": 15.744, "b": 4.245, "c": 7.129, "beta": 111.59}, "sites": [["Sr", "4i", 0.1389, 0, 0.5769], ["La", "2a", 0, 0, 0], ["Zn", "4i", 0.3287, 0, 0.0219], ["As", "4i", 0.208, 0, 0.1921], ["As", "4i", 0.4889, 0, 0.2918]], "relaxed_in": "r²SCAN+rVV10", "starting_structure": "a calculated one, made by putting other elements into a structure from the Materials Project or the Crystallography Open Database and relaxing it with the learned potential PET-OMat"}, "values": {"plasma_frequency_eV": 2.37, "rms_fermi_velocity_1e5_m_per_s": 4.4, "resistivity_times_mean_free_path_1e-16_ohm_m2": 45.1, "lowest_plasma_frequency_eV": 0.27, "highest_plasma_frequency_eV": 3.53, "resistivity_times_mean_free_path_along_best_axis_1e-16_ohm_m2": 23.8, "resistivity_times_mean_free_path_along_worst_axis_1e-16_ohm_m2": null}, "ground_state": {"method": "r²SCAN+rVV10", "program": "dft", "energy_above_hull_meV_per_atom": 44, "magnetic_order": "none"}, "notes_on_the_results": {"notes": ["The plasma frequency is 3.53 eV along c, 2.07 along b and 0.27 normal to the bc plane, with a root mean square of 2.37. On their own k-mesh, these sums have 0.27 states per eV and atom at the Fermi level.", "The resistivity times λ is 23.8 × 10⁻¹⁶ Ω m² along c, 41.6 along b and 2800 normal to the bc plane, with a harmonic mean of 45.1. A product of over 999 isn't given as a value, since it is only rough, and the k-mesh's noise can make it far too low."]}, "run_times": {"this_property": ["r²SCAN+rVV10 single point with band energies, 5 runs (9 atoms, 192 k-points): from 11 s (bands at 282 k-points) to 27 s (bands at 796 k-points) on 16 vCPUs (AMD EPYC), summing to 80 s.", "BoltzTraP2, band interpolation and Boltzmann transport, 3 runs (9 atoms, 1 band): from 3 s (112 irreducible k-points) to 5 s (796 irreducible k-points) on 4 vCPUs (AMD EPYC), summing to 11 s.", "Together these used 22 vCPU-minutes."]}}